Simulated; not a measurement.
{"formula": "SrFe2AsP", "space_group": "I4mm", "property": "altermagnetism and spin splitting", "method": {"name": "r²SCAN", "program": "dft", "known_error": "Its classing of a given order agreed with a second analysis for all 137 antiferromagnets in our tests, so it is as sure as the calculated order and structure."}, "notes": ["In the calculated order, spins are opposed in half of the Fe–Fe pairs at 2.77 Å and in all at 3.91 Å. The real crystal's pattern can be another.", "The remaining notes are on the crystal's structure and ground state.", "r²SCAN puts the magnetic metals Cr, Fe and Co too low in energy beside many of their compounds, so one that has been made can seem unstable, most of all where that element is among its competing phases.", "In square sheets of Fe in tetrahedra, r²SCAN gives moments that are too large, and often a gap. Real crystals with such sheets are mostly metals, with smaller moments or, as in FeSe and LiFeAs, no magnetic order.", "r²SCAN can give a metal moments that are too large, or that the real one lacks, and can choose the wrong order."], "caution": "The crystal's structure or ground state is in some doubt; see the notes after the results.", "values": {"is_altermagnet": false, "largest_spin_moment_within_a_sphere_μB": 2.67, "best_other_order_less_best_altermagnet_meV_per_magnetic_atom": -216}, "structure": {"cell": {"a": 3.911, "c": 12.34}, "sites": [["Sr", "2a", 0, 0, 0], ["Fe", "4b", 0, 0.5, 0.2411], ["As", "2a", 0, 0, 0.3568], ["P", "2a", 0, 0, 0.6414]], "relaxed_in": "r²SCAN", "starting_structure": "a calculated one from the Materials Project"}, "ground_state": {"method": "r²SCAN", "program": "dft", "energy_above_hull_meV_per_atom": 5, "magnetic_order": "antiferromagnetic"}, "notes_on_the_results": {"notes": ["It isn't an altermagnet, since a translation takes one spin's atoms to the other's, which makes the two spins' bands the same at every k-point. Of the orders that were searched, the best altermagnet lies 216 meV per Fe higher. That compares the best order of each sort on the structure and k-points of the search's rougher runs, and so leaves out what each gains by relaxing.", "The remaining notes are on the crystal's structure and ground state.", "In its magnetic order, a distortion strains the crystal by up to 1.9%, which is averaged out in the structure that is given."]}}